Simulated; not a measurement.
{"formula": "NaNp2Cl8", "space_group": "P-1", "property": "band gap", "method": {"name": "HSE06, without phonons or spin–orbit coupling", "program": "dft", "known_error": "We have no test on such magnets, and in our tests on four magnetic dioxides of actinides HSE06 missed the measured gap by 0.3 eV on average."}, "notes": ["The least direct gap is taken within one spin.", "Spin–orbit coupling, which is left out, splits a partly filled f shell, and may change this gap markedly.", "Coordinates of k are in the reciprocal axes of the conventional cell.", "The remaining notes are on the crystal's structure and ground state.", "A partly filled 5f shell has several states in r²SCAN, and a calculation can end in one that is up to 0.1 eV per atom above the lowest, with another gap and another ranking of the magnetic orders. An order of the 5f electrons can distort a crystal far more here than it really does: in our tests it strained a cubic one by 3.5%.", "The ground state's moments on neptunium are the spins alone, without the orbital moments that spin–orbit coupling brings. The real moments on neptunium, and their order, may be quite different, or they may vanish.", "r²SCAN puts the filled 5f levels of neptunium too high and the empty ones too low, so the real gap may be much wider than r²SCAN's, as it was by 1.5 to 2 eV in our tests of three dioxides.", "r²SCAN+rVV10 can choose the wrong magnetic order, or give one to a crystal that really has none."], "caution": "The crystal's structure or ground state is in some doubt; see the notes after the results.", "values": {"band_gap_eV": 0.42, "gap_type": "indirect, but nearly direct", "valence_top_at": "zone-boundary point k = (0, 0.5, 0)", "conduction_bottom_at": "zone-boundary point k = (0.5, 0, 0)", "least_direct_gap_eV": 0.44, "least_direct_gap_at": "zone-boundary point k = (0.5, 0, 0)", "band_gap_with_spin_orbit_eV": null}, "structure": {"cell": {"a": 6.719, "b": 6.854, "c": 7.004, "alpha": 77.52, "beta": 76.43, "gamma": 83.24}, "sites": [["Na", "1a", 0, 0, 0], ["Np", "2i", 0.308, 0.4474, 0.3138], ["Cl", "2i", 0.0694, 0.3471, 0.6991], ["Cl", "2i", 0.1234, 0.1633, 0.2557], ["Cl", "2i", 0.3739, 0.722, 0.9589], ["Cl", "2i", 0.4183, 0.7477, 0.4596]], "relaxed_in": "r²SCAN+rVV10", "starting_structure": "a calculated one from the Open Quantum Materials Database"}, "ground_state": {"method": "r²SCAN+rVV10", "program": "dft", "energy_above_hull_meV_per_atom": 44, "band_gap_eV": 0.13, "band_gap_with_spin_orbit_eV": 0.12, "magnetic_order": "ferromagnetic", "kind_of_order_is_decided_in_this_method": false}, "notes_on_the_results": {"notes": ["Both edges belong to the majority spin.", "HSE06 with spin–orbit coupling isn't set up here for magnets. The change that the coupling makes in r²SCAN+rVV10 would leave a gap of 0.40 eV, but what it does to this partly filled shell there needn't hold in HSE06.", "The remaining notes are on the crystal's structure and ground state.", "The crystal's relaxation began in space group C2/m with 11 atoms in the primitive cell, and didn't keep that symmetry.", "The magnetic order is undecided, since the lowest states are too close to rank with confidence."]}, "run_times": {"this_property": ["HSE06 single point with band energies, 3 runs (11 atoms, 3×3×3 k-mesh, spin-polarised): from 6.2 min (bands at 7 k-points) to 27 min (bands at 8 k-points) on 16 vCPUs, summing to 45 min.", "PBEsol+U single point, 2 runs (11 atoms, 12 k-points, spin-polarised): 12 to 86 s each on 4 vCPUs (Intel Xeon).", "PBEsol+U search for the lowest filling of the orbitals (11 atoms, 12 k-points, spin-polarised, light settings): 1.8 min on 4 vCPUs (Intel Xeon).", "Together these used 12 vCPU-hours."]}}